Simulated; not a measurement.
{"series": "A free film of a compound in the phase monoclinic (P2₁/c) with (111) faces, 5 layers of cations thick, at its crystal's own lattice, with 1 × (3 O replaced by 2 N) on each face of the cell", "what_changes": "the compound", "about": "These values are gathered from the members' own records, and the series may have further members that aren't given here. A pair of members is compared in the methods that have both. The methods disagree on it if two put it in opposite orders, each by more than any stated margin, and it's otherwise too close to tell if one is within that margin. Signs are counted likewise. A percentage is null where the mean size is within the margin. Agreement between methods doesn't show that they're right.", "quantities": [{"quantity": "the mean surface energy of its two faces, against free NH3 and H2O at 0 K, in J/m²", "methods_and_checks": ["Single points, in VASP unless another code is named, on r²SCAN+rVV10 structures that the learned potential PET-MAD searched, at 0 K with static nuclei. One-shot HSE06 is HSE06's energy and levels on r²SCAN+rVV10's orbitals, without self-consistency. It hasn't been checked against measurements. A search with twice the effort, from another seed, found a lower form, by over 0.02 J/m², in 3 of 34 films with an ending or moved ions that keep their phase. The largest gain was 0.09 J/m², or 8% of their mean surface energy. The records give the forms so found, but a film with no such start may have missed as much."], "members": [{"member": "HfO2", "r²SCAN+rVV10": 3.493, "r²SCAN": 3.213, "PBEsol": 2.954, "LDA": 3.351, "one-shot HSE06": 2.916}, {"member": "ZrO2", "r²SCAN+rVV10": 3.248, "r²SCAN": 2.991, "PBEsol": 2.779, "LDA": 3.171, "one-shot HSE06": 2.761}, {"member": "Hf0.5Zr0.5O2", "r²SCAN+rVV10": 3.369, "r²SCAN": 3.101, "PBEsol": 2.866, "LDA": 3.258, "one-shot HSE06": 2.838}], "agreement": {"margin": 0.02, "all methods": {"on_each_member's_sign": {"agree": 3, "disagree": 0}, "on_each_pair's_order": {"agree": 3, "disagree": 0}}, "r²SCAN against r²SCAN+rVV10": {"on_each_member's_sign": {"agree": 3, "disagree": 0}, "on_each_pair's_order": {"agree": 3, "disagree": 0}, "mean_difference": -0.268, "mean_absolute_difference_as_percent_of_the_mean_size": 8.0, "mean_absolute_difference_in_changes_between_members_as_percent_of_their_mean_size": 9.4}, "PBEsol against r²SCAN+rVV10": {"on_each_member's_sign": {"agree": 3, "disagree": 0}, "on_each_pair's_order": {"agree": 3, "disagree": 0}, "mean_difference": -0.504, "mean_absolute_difference_as_percent_of_the_mean_size": 14.9, "mean_absolute_difference_in_changes_between_members_as_percent_of_their_mean_size": 28.6}, "LDA against r²SCAN+rVV10": {"on_each_member's_sign": {"agree": 3, "disagree": 0}, "on_each_pair's_order": {"agree": 3, "disagree": 0}, "mean_difference": -0.11, "mean_absolute_difference_as_percent_of_the_mean_size": 3.3, "mean_absolute_difference_in_changes_between_members_as_percent_of_their_mean_size": 26.5}, "one-shot HSE06 against r²SCAN+rVV10": {"on_each_member's_sign": {"agree": 3, "disagree": 0}, "on_each_pair's_order": {"agree": 3, "disagree": 0}, "mean_difference": -0.532, "mean_absolute_difference_as_percent_of_the_mean_size": 15.8, "mean_absolute_difference_in_changes_between_members_as_percent_of_their_mean_size": 36.7}}}, {"quantity": "the film's energy over the compound's usual crystal, against free NH3 and H2O at 0 K, in meV per cation", "methods_and_checks": ["Single points, in VASP unless another code is named, on r²SCAN+rVV10 structures that the learned potential PET-MAD searched, at 0 K with static nuclei. One-shot HSE06 is HSE06's energy and levels on r²SCAN+rVV10's orbitals, without self-consistency. It hasn't been checked against measurements. A search with twice the effort, from another seed, found a lower form, by over 0.02 J/m², in 3 of 34 films with an ending or moved ions that keep their phase. The largest gain was 0.09 J/m², or 8% of their mean surface energy. The records give the forms so found, but a film with no such start may have missed as much."], "members": [{"member": "HfO2", "r²SCAN+rVV10": 1059.4, "r²SCAN": 974.4, "PBEsol": 896.1, "LDA": 1016.3, "one-shot HSE06": 884.5}, {"member": "ZrO2", "r²SCAN+rVV10": 1001.9, "r²SCAN": 922.3, "PBEsol": 857.2, "LDA": 977.9, "one-shot HSE06": 851.6}, {"member": "Hf0.5Zr0.5O2", "r²SCAN+rVV10": 1030.1, "r²SCAN": 948.0, "PBEsol": 876.3, "LDA": 996.2, "one-shot HSE06": 867.7}], "agreement": {"margin": 3.0, "all methods": {"on_each_member's_sign": {"agree": 3, "disagree": 0}, "on_each_pair's_order": {"agree": 3, "disagree": 0}}, "r²SCAN against r²SCAN+rVV10": {"on_each_member's_sign": {"agree": 3, "disagree": 0}, "on_each_pair's_order": {"agree": 3, "disagree": 0}, "mean_difference": -82.2, "mean_absolute_difference_as_percent_of_the_mean_size": 8.0, "mean_absolute_difference_in_changes_between_members_as_percent_of_their_mean_size": 9.4}, "PBEsol against r²SCAN+rVV10": {"on_each_member's_sign": {"agree": 3, "disagree": 0}, "on_each_pair's_order": {"agree": 3, "disagree": 0}, "mean_difference": -154.0, "mean_absolute_difference_as_percent_of_the_mean_size": 14.9, "mean_absolute_difference_in_changes_between_members_as_percent_of_their_mean_size": 32.3}, "LDA against r²SCAN+rVV10": {"on_each_member's_sign": {"agree": 3, "disagree": 0}, "on_each_pair's_order": {"agree": 3, "disagree": 0}, "mean_difference": -33.7, "mean_absolute_difference_as_percent_of_the_mean_size": 3.3, "mean_absolute_difference_in_changes_between_members_as_percent_of_their_mean_size": 33.2}, "one-shot HSE06 against r²SCAN+rVV10": {"on_each_member's_sign": {"agree": 3, "disagree": 0}, "on_each_pair's_order": {"agree": 3, "disagree": 0}, "mean_difference": -163.0, "mean_absolute_difference_as_percent_of_the_mean_size": 15.8, "mean_absolute_difference_in_changes_between_members_as_percent_of_their_mean_size": 42.8}}}, {"quantity": "the film's gap, in eV", "methods_and_checks": ["Single points, in VASP unless another code is named, on r²SCAN+rVV10 structures that the learned potential PET-MAD searched, at 0 K with static nuclei. One-shot HSE06 is HSE06's energy and levels on r²SCAN+rVV10's orbitals, without self-consistency. The crystals' ionisation energies in HSE06, one-shot or self-consistent, against 9 from photoemission on oxides and GaN: 7% off on average (our mark is 10%), and 3 are too large in size; the changes between them are 71% off (mark 50%), and 24 of 27 go the right way. This missed our marks. A search with twice the effort, from another seed, found a lower form, by over 0.02 J/m², in 3 of 34 films with an ending or moved ions that keep their phase. The largest gain was 0.09 J/m², or 8% of their mean surface energy. The records give the forms so found, but a film with no such start may have missed as much. One-shot gaps are wider than self-consistent ones by 10% in TiO2, 32% in CeO2, and within 5% of them in our other compounds that had both."], "members": [{"member": "HfO2", "r²SCAN+rVV10": 4.18, "one-shot HSE06": 5.12}, {"member": "ZrO2", "r²SCAN+rVV10": 3.99, "one-shot HSE06": 4.97}, {"member": "Hf0.5Zr0.5O2", "r²SCAN+rVV10": 4.07, "one-shot HSE06": 5.04}], "agreement": {"margin": 0.05, "one-shot HSE06 against r²SCAN+rVV10": {"on_each_member's_sign": {"agree": 3, "disagree": 0}, "on_each_pair's_order": {"agree": 3, "disagree": 0}, "mean_difference": 0.963, "mean_absolute_difference_as_percent_of_the_mean_size": 23.6, "mean_absolute_difference_in_changes_between_members_as_percent_of_their_mean_size": 21.1}}}, {"quantity": "the crystal's ionisation energy through the film's faces, as their mean, in eV", "methods_and_checks": ["Single points, in VASP unless another code is named, on r²SCAN+rVV10 structures that the learned potential PET-MAD searched, at 0 K with static nuclei. One-shot HSE06 is HSE06's energy and levels on r²SCAN+rVV10's orbitals, without self-consistency. The crystals' ionisation energies in HSE06, one-shot or self-consistent, against 9 from photoemission on oxides and GaN: 7% off on average (our mark is 10%), and 3 are too large in size; the changes between them are 71% off (mark 50%), and 24 of 27 go the right way. This missed our marks. A search with twice the effort, from another seed, found a lower form, by over 0.02 J/m², in 3 of 34 films with an ending or moved ions that keep their phase. The largest gain was 0.09 J/m², or 8% of their mean surface energy. The records give the forms so found, but a film with no such start may have missed as much. One-shot gaps are wider than self-consistent ones by 10% in TiO2, 32% in CeO2, and within 5% of them in our other compounds that had both."], "members": [{"member": "HfO2", "r²SCAN+rVV10": 6.71, "one-shot HSE06": 7.44}, {"member": "ZrO2", "r²SCAN+rVV10": 6.59, "one-shot HSE06": 7.32}, {"member": "Hf0.5Zr0.5O2", "r²SCAN+rVV10": 6.64, "one-shot HSE06": 7.37}], "agreement": {"margin": 0.05, "one-shot HSE06 against r²SCAN+rVV10": {"on_each_member's_sign": {"agree": 3, "disagree": 0}, "on_each_pair's_order": {"agree": 2, "disagree": 0, "too_close_to_tell": 1}, "mean_difference": 0.73, "mean_absolute_difference_as_percent_of_the_mean_size": 11.0, "mean_absolute_difference_in_changes_between_members_as_percent_of_their_mean_size": 0.0}}}, {"quantity": "the energy of the change from the bare film, against free NH3 and H2O at 0 K, in eV for each (3 O replaced by 2 N)", "methods_and_checks": ["Single points, in VASP unless another code is named, on r²SCAN+rVV10 structures that the learned potential PET-MAD searched, at 0 K with static nuclei. One-shot HSE06 is HSE06's energy and levels on r²SCAN+rVV10's orbitals, without self-consistency. It hasn't been checked against measurements. A search with twice the effort, from another seed, found a lower form, by over 0.02 J/m², in 3 of 34 films with an ending or moved ions that keep their phase. The largest gain was 0.09 J/m², or 8% of their mean surface energy. The records give the forms so found, but a film with no such start may have missed as much."], "members": [{"member": "HfO2", "r²SCAN+rVV10": 5.348, "r²SCAN": 5.233, "PBEsol": 4.711, "LDA": 5.177, "one-shot HSE06": 4.748}, {"member": "ZrO2", "r²SCAN+rVV10": 5.195, "r²SCAN": 5.089, "PBEsol": 4.616, "LDA": 5.094, "one-shot HSE06": 4.685}, {"member": "Hf0.5Zr0.5O2", "r²SCAN+rVV10": 5.276, "r²SCAN": 5.168, "PBEsol": 4.667, "LDA": 5.136, "one-shot HSE06": 4.721}], "agreement": {"margin": 0.03, "all methods": {"on_each_member's_sign": {"agree": 3, "disagree": 0}, "on_each_pair's_order": {"agree": 2, "disagree": 0, "too_close_to_tell": 1}}, "r²SCAN against r²SCAN+rVV10": {"on_each_member's_sign": {"agree": 3, "disagree": 0}, "on_each_pair's_order": {"agree": 3, "disagree": 0}, "mean_difference": -0.11, "mean_absolute_difference_as_percent_of_the_mean_size": 2.1, "mean_absolute_difference_in_changes_between_members_as_percent_of_their_mean_size": 5.9}, "PBEsol against r²SCAN+rVV10": {"on_each_member's_sign": {"agree": 3, "disagree": 0}, "on_each_pair's_order": {"agree": 3, "disagree": 0}, "mean_difference": -0.608, "mean_absolute_difference_as_percent_of_the_mean_size": 11.5, "mean_absolute_difference_in_changes_between_members_as_percent_of_their_mean_size": 37.9}, "LDA against r²SCAN+rVV10": {"on_each_member's_sign": {"agree": 3, "disagree": 0}, "on_each_pair's_order": {"agree": 3, "disagree": 0}, "mean_difference": -0.137, "mean_absolute_difference_as_percent_of_the_mean_size": 2.6, "mean_absolute_difference_in_changes_between_members_as_percent_of_their_mean_size": 45.8}, "one-shot HSE06 against r²SCAN+rVV10": {"on_each_member's_sign": {"agree": 3, "disagree": 0}, "on_each_pair's_order": {"agree": 2, "disagree": 0, "too_close_to_tell": 1}, "mean_difference": -0.555, "mean_absolute_difference_as_percent_of_the_mean_size": 10.5, "mean_absolute_difference_in_changes_between_members_as_percent_of_their_mean_size": 58.8}}}, {"quantity": "the mean surface stress, in N/m", "methods_and_checks": ["Single points, in VASP unless another code is named, on r²SCAN+rVV10 structures that the learned potential PET-MAD searched, at 0 K with static nuclei. One-shot HSE06 is HSE06's energy and levels on r²SCAN+rVV10's orbitals, without self-consistency. It hasn't been checked against measurements. A search with twice the effort, from another seed, found a lower form, by over 0.02 J/m², in 3 of 34 films with an ending or moved ions that keep their phase. The largest gain was 0.09 J/m², or 8% of their mean surface energy. The records give the forms so found, but a film with no such start may have missed as much."], "members": [{"member": "HfO2", "r²SCAN+rVV10": 3.89}, {"member": "ZrO2", "r²SCAN+rVV10": 3.43}, {"member": "Hf0.5Zr0.5O2", "r²SCAN+rVV10": 3.6}]}]}